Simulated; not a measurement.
{"formula": "Ti3MnB4", "space_group": "Pmmm", "property": "magnetic moments under pressure", "method": {"name": "r²SCAN, from cells of slightly less and more volume with the shape and atoms relaxed, at 0 K", "program": "dft", "known_error": "In our tests of r²SCAN on three strongly magnetic metals, the net moment's fall with pressure was within 12% of the measured one in two of them, but three times too small in YFe₂, and in 29 crystals whose d ln m/d ln V was 1 or more, another meta-GGA found no magnetic order in half, and typically differed by a factor of two in the rest."}, "notes": ["The remaining notes are on the crystal's structure and ground state.", "r²SCAN can give a metal moments that are too large, or that the real one lacks, and can choose the wrong order."], "caution": "The crystal's structure or ground state is in some doubt; see the notes after the results.", "structure": {"cell": {"a": 3.017, "b": 3.164, "c": 8.154}, "sites": [["Ti", "1a", 0, 0, 0], ["Ti", "2s", 0.5, 0, 0.3203], ["Mn", "1g", 0, 0.5, 0.5], ["B", "2r", 0, 0.5, 0.2193], ["B", "2t", 0.5, 0.5, 0.1076]], "relaxed_in": "r²SCAN", "starting_structure": "a calculated one, made by putting other elements into a structure from the Materials Project or the Crystallography Open Database and relaxing it with the learned potential PET-OMat"}, "values": {"log_moment_slope_with_log_volume": 14.6, "hydrostatic_bulk_modulus_GPa": 211}, "ground_state": {"method": "r²SCAN", "program": "dft", "energy_above_hull_meV_per_atom": 17, "magnetic_order": "antiferromagnetic", "kind_of_order_is_decided_in_this_method": false}, "notes_on_the_results": {"notes": ["With 2% less and more volume (steps of 0.02 in ln V), and the shape and atoms relaxed, in the same magnetic order, the pressure changes by +4.58 and −3.87 GPa, which is a bulk modulus of 211 GPa. Each 1% of volume changes a by 0.25%, b by 0.44% and c by 0.31%.", "The integral of the spin density's size, which is 0.22 μB per atom, changes by −25.01% when squeezed and by +33.46% when stretched, so d ln m/d ln V is 14.62.", "The remaining notes are on the crystal's structure and ground state.", "The magnetic order is undecided, since the lowest states are too close to rank with confidence."]}, "run_times": {"this_property": ["r²SCAN relaxation in a fixed cell, 10 runs (16 atoms, 576 k-points, spin-polarised, 4 steps): 60 to 95 s each on 16 vCPUs (AMD EPYC), summing to 13 min."]}}